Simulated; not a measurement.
{"formula": "C26H32N6NiO8", "space_group": "P-1", "property": "orbital make-up of the electronic states", "method": {"name": "r²SCAN+rVV10, with Löwdin's projections of the states", "program": "our DFT code", "known_error": "In our tests on 61 crystals, our DFT code and VASP agreed within 0.05 eV on a centre and 1 point on a share nine times in ten, but another choice of orbitals often changes a share by 10 to 60% of itself, and typically moves a centre by 0.1 eV, or by 0.3 for an early metal's d and 0.7 for a metal's p."}, "notes": ["Our DFT code projects the states on free atoms' orbitals, made orthogonal by Löwdin's method, and our own script averages over energy, so counts and shares are approximate.", "A shell's centre is the mean energy of the middle 80% of its filled states, over all its element's atoms, and its marks are the means around their 10% and 90% points. Its count includes its share of the bonds, so a formally empty shell has one too.", "Energies are from the valence-band top, and states are counted down to −12 eV. A shell may have gaps between its marks, so its centre is a mean and needn't be a level. Weight in a distant band can pull a mark far out, and the centre too.", "The shares of the highest filled and the lowest empty state are means over any states that are degenerate with them. Those within 0.3 eV can differ, since a flatter band nearby can outweigh that state.", "The rest of the states lies in shells that aren't named, such as most elements' outer s, or in no orbital, as between the atoms. Most metals' empty p shells aren't projected on, so their neighbours' counts and shares take in part of that weight.", "The remaining notes are on the crystal's structure and ground state.", "Without a U, the gap in r²SCAN+rVV10 of a compound with moments on an open d shell can be several times too narrow.", "r²SCAN+rVV10 can choose the wrong magnetic order, or give one to a crystal that really has none."], "caution": "Some of these results are doubtful; see the notes after them.", "structure": {"cell": {"a": 5.681, "b": 9.339, "c": 13.07, "alpha": 106.58, "beta": 97.36, "gamma": 105.66}, "sites": [["N", "2i", 0.1075, 0.8105, 0.0221], ["N", "2i", 0.133, 0.2914, 0.3225], ["N", "2i", 0.2701, 0.036, 0.8213], ["H", "2i", 0.0499, 0.7456, 0.6738], ["H", "2i", 0.0438, 0.8022, 0.0904], ["H", "2i", 0.0014, 0.1214, 0.45], ["H", "2i", 0.0423, 0.7971, 0.3624], ["H", "2i", 0.0859, 0.6107, 0.4756], ["H", "2i", 0.1796, 0.4032, 0.3201], ["H", "2i", 0.1977, 0.192, 0.2036], ["H", "2i", 0.2507, 0.452, 0.7364], ["H", "2i", 0.2982, 0.8564, 0.0422], ["H", "2i", 0.3054, 0.8743, 0.3136], ["H", "2i", 0.29, 0.0923, 0.5971], ["H", "2i", 0.3382, 0.4139, 0.0343], ["H", "2i", 0.3844, 0.7065, 0.8881], ["H", "2i", 0.3782, 0.0933, 0.1708], ["H", "2i", 0.3725, 0.578, 0.6202], ["H", "2i", 0.4738, 0.666, 0.1885], ["Ni", "1a", 0, 0, 0], ["C", "2i", 0.0309, 0.6628, 0.9362], ["C", "2i", 0.1195, 0.4821, 0.7855], ["C", "2i", 0.1218, 0.6245, 0.2384], ["C", "2i", 0.196, 0.625, 0.8713], ["C", "2i", 0.2072, 0.7741, 0.3362], ["C", "2i", 0.21, 0.4432, 0.0853], ["C", "2i", 0.2018, 0.1798, 0.4666], ["C", "2i", 0.2847, 0.5848, 0.1718], ["C", "2i", 0.2866, 0.6697, 0.4916], ["C", "2i", 0.2952, 0.2743, 0.4061], ["C", "2i", 0.3788, 0.7615, 0.4288], ["C", "2i", 0.3635, 0.1632, 0.5484], ["C", "2i", 0.4464, 0.6518, 0.5733], ["O", "2i", 0.1202, 0.0942, 0.7864], ["O", "2i", 0.2609, 0.1384, 0.1402], ["O", "2i", 0.298, 0.0341, 0.9197], ["O", "2i", 0.4018, 0.9783, 0.7625]], "relaxed_in": "r²SCAN+rVV10", "starting_structure": "a measured one from the Crystallography Open Database"}, "values": {"filled_shells": {"N 2p": {"electrons_per_atom": 3.3, "centre_eV": -6.93, "lower_mark_eV": -9.8, "upper_mark_eV": -2.2}, "H 1s": {"electrons_per_atom": 0.6, "centre_eV": -6.6, "lower_mark_eV": -10.1, "upper_mark_eV": -3.5}, "Ni 3d": {"electrons_per_atom": 8.3, "centre_eV": -1.92, "lower_mark_eV": -4.8, "upper_mark_eV": -0.9}, "C 2p": {"electrons_per_atom": 2.8, "centre_eV": -5.11, "lower_mark_eV": -9.7, "upper_mark_eV": -1.4}, "O 2p": {"electrons_per_atom": 4.6, "centre_eV": -4.85, "lower_mark_eV": -9.5, "upper_mark_eV": -2.1}}, "shares_within_0.3_eV_of_the_valence_band_top_percent": {"C 2p": 42, "N 2p": 24, "Ni 3d": 19, "O 2p": 9, "H 1s": 1, "the rest": 5}, "shares_within_0.3_eV_of_the_conduction_band_bottom_percent": {"Ni 3d": 43, "O 2p": 31, "N 2p": 20, "C 2p": 2, "the rest": 4}, "shares_of_the_highest_filled_state_percent": {"C 2p": 43, "N 2p": 25, "Ni 3d": 18, "O 2p": 9, "H 1s": 1, "the rest": 5}, "shares_of_the_lowest_empty_state_percent": {"Ni 3d": 43, "O 2p": 31, "N 2p": 20, "C 2p": 2, "H 1s": 1, "the rest": 4}, "other_spins_edge_below_the_valence_band_top_eV": 0.31, "other_spins_edge_above_the_conduction_band_bottom_eV": 0.32, "top_and_bottom_have_opposite_spins": true}, "ground_state": {"method": "r²SCAN+rVV10", "program": "our DFT code", "energy_above_hull_meV_per_atom": 246, "magnetic_order": "ferromagnetic", "kind_of_order_is_decided_in_this_method": false}, "notes_on_the_results": {"notes": ["What a shell has below the lowest energy that is counted, as in the 2s bands of N, O and F, is left out, so its count can be short. That limit may run through a band here, so the marks and centres of H 1s may depend on it.", "The remaining notes are on the crystal's structure and ground state.", "Its volume ends 6% smaller than in the measured structure from which it began. The calculation leaves out thermal and zero-point expansion.", "The magnetic order is undecided, since the lowest states are too close to rank with confidence.", "The gap depends on the order: in r²SCAN+rVV10 and on the same k-points, another state, with opposed spins and no net moment, has a gap that is 0.11 eV wider."]}, "run_times": {"this_property": ["Our DFT code, r²SCAN+rVV10 single point with density of states (73 atoms, 45 k-points, 385-point k-mesh for the density of states, spin-polarised): 12 min on 16 vCPUs (Intel Xeon)."]}}